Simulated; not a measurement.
{"formula": "LaCuOS", "space_group": "P4/nmm", "property": "Seebeck coefficient against doping and temperature", "of": {"carriers": "holes"}, "method": {"name": "Boltzmann equation at a constant relaxation time, on r²SCAN's bands with spin–orbit coupling", "program": "The DFT code and BoltzTraP2 26.3.1", "known_error": "In our only tests with gaps over 1 eV in r²SCAN, on three oxides and TiCoSb, whose gaps reach 2.2 eV, it fell short of all 14 measured coefficients, typically by a third. Our checks add no k-points between the lines that a note describes, so a value can occasionally be off by several times what they show, above all where many bands cross near an edge, as in a supercell."}, "notes": ["Each mass is that of one parabolic band with as many holes and the same conductivity or Seebeck coefficient.", "The values without an axis are for grains of all orientations side by side.", "While one sign of carrier conducts, the coefficient depends on how the relaxation time changes with energy, and not on its length. The second set of values has scattering in proportion to the density of states, which in doped crystals missed measurements by more, nearly always falling short, and sometimes had the wrong sign.", "The highest power factor is sought among the dopings of 10¹⁷ to 10²¹ per cm³ that give the coefficient the carriers' own sign, and leave the Fermi level within 0.5 eV of the gap.", "Doping only moves the Fermi level in the static crystal's bands, which is crude at 10²¹ per cm³. Phonon drag and polarons are left out, and whether the crystal can be so doped or so heated isn't calculated.", "The remaining notes are on the crystal's structure and ground state.", "r²SCAN puts Cu's and Ag's filled d levels too high, so such a compound's gap is typically 0.6 to 1.1 eV too narrow, and can close."], "structure": {"origin_choice": 2, "cell": {"a": 3.98, "c": 8.536}, "sites": [["La", "2c", 0.25, 0.25, 0.3515], ["Cu", "2a", 0.75, 0.25, 0], ["O", "2b", 0.75, 0.25, 0.5], ["S", "2c", 0.25, 0.25, 0.8419]], "relaxed_in": "r²SCAN", "starting_structure": "a measured one from the Crystallography Open Database"}, "values": {"net_doping_per_cm3": [1e+18, 1e+19, 1e+20, 1e+21], "seebeck_coefficient_microvolt_per_K": {"300 K": [609, 411, 221, 69], "600 K": [696, 497, 301, 120], "900 K": [743, 544, 347, 159]}, "seebeck_coefficient_with_scattering_by_density_of_states_microvolt_per_K": {"300 K": [540, 344, 162, 48], "600 K": [643, 445, 252, 88], "900 K": [696, 498, 301, 118]}, "seebeck_coefficient_by_axis_microvolt_per_K": {"a": {"300 K": [613, 416, 226, 71], "600 K": [699, 501, 304, 121], "900 K": [744, 546, 348, 158]}, "c": {"300 K": [563, 365, 172, 12], "600 K": [639, 441, 245, 83], "900 K": [712, 514, 320, 164]}}, "conductivity_over_relaxation_time_1e18_per_ohm_m_s": {"300 K": [0.022, 0.22, 2.1, 17], "600 K": [0.018, 0.18, 1.8, 15], "900 K": [0.015, 0.15, 1.5, 13]}, "conductivity_over_relaxation_time_by_axis_1e18_per_ohm_m_s": {"a": {"300 K": [0.03, 0.3, 2.9, 24], "600 K": [0.026, 0.26, 2.5, 22], "900 K": [0.022, 0.22, 2.2, 19]}, "c": {"300 K": [0.0057, 0.057, 0.5, 1.7], "600 K": [0.0031, 0.03, 0.28, 1.5], "900 K": [0.0021, 0.021, 0.2, 1.5]}}, "undoped_seebeck_coefficient_microvolt_per_K": {"900 K": -466}, "undoped_seebeck_coefficient_with_scattering_by_density_of_states_microvolt_per_K": {"900 K": -986}, "undoped_seebeck_coefficient_by_axis_microvolt_per_K": {"a": {"900 K": -472}, "c": {"900 K": -308}}, "undoped_conductivity_over_relaxation_time_1e18_per_ohm_m_s": {"900 K": 5.5e-05}, "undoped_conductivity_over_relaxation_time_by_axis_1e18_per_ohm_m_s": {"a": {"900 K": 8e-05}, "c": {"900 K": 6.3e-06}}, "undoped_carriers_of_each_sign_per_cm3": {"900 K": 1000000000000000.0}, "fermi_level_below_the_valence_band_top_eV": {"300 K": [-0.11, -0.05, 0.01, 0.13], "600 K": [-0.29, -0.17, -0.05, 0.11], "900 K": [-0.49, -0.31, -0.13, 0.08]}, "conductivity_mass_in_electron_masses": {"300 K": [1.3, 1.3, 1.3, 1.7], "600 K": [1.6, 1.6, 1.6, 1.9], "900 K": [1.8, 1.8, 1.9, 2.1]}, "seebeck_mass_in_electron_masses": {"300 K": [2.4, 2.5, 2.5, 2.4], "600 K": [2.4, 2.4, 2.4, 2.3], "900 K": [2.3, 2.3, 2.3, 2.2]}, "highest_power_factor_over_relaxation_time_1e10_W_per_m_K2_s": {"300 K": 12, "600 K": 24, "900 K": 34}, "doping_at_that_power_factor_per_cm3": {"300 K": 3e+20, "600 K": 5e+20, "900 K": 8e+20}, "seebeck_coefficient_at_that_power_factor_microvolt_per_K": {"300 K": 148, "600 K": 168, "900 K": 173}, "gap_of_these_bands_eV": 1.93}, "ground_state": {"method": "r²SCAN", "program": "dft", "energy_above_hull_meV_per_atom": 0, "magnetic_order": "none"}, "notes_on_the_results": {"notes": ["The bands have a gap of 1.93 eV, against a gap of 1.93 eV without spin–orbit coupling. r²SCAN puts empty f bands too low and filled ones too high, so these results would be unreliable if the narrow f bands of La lay near a band edge, which this calculation doesn't tell.", "Within 0.3 eV of their top, the valence bands have maxima at Γ (one valley, shared by 2 bands).", "The sums count the calculated bands' states within 1.2 eV of the band edges, with BoltzTraP2's limit on the Fermi function's argument (fd._FD_XMAX) set to 60. For the second set, our script finds the mean squared velocity at each energy in bins of 0.005 meV, on up to eight randomly shifted k-meshes.", "BoltzTraP2 interpolated the bands from 263 k-points that symmetry leaves distinct, and misses further points near the edges by about 1 meV. The crystal's lattice planes lie up to 8.5 Å apart, so each k-point near a band edge was put on a line of 12 across the zone, at right angles to those planes. As a check, the sums were repeated with lines of half as many, and with a Fourier series that is smoother from one line to the next, each time with other random shifts. That changes the given tables of Seebeck coefficients and conductivities by 1% or less, with a coefficient's size taken as at least 86 μV/K and at most 500.", "The undoped values hang on the gap, and the coefficient above all on the assumption that electrons and holes have the same relaxation time. At 900 K they hold only for a perfect crystal, since a real one's defects can outnumber so few carriers. At 300 and 600 K so few carriers cross the gap that they aren't given."]}, "run_times": {"this_property": ["r²SCAN+SOC single point with band energies, 3 runs (8 atoms, 64 k-points): from 10 s (bands at 53 k-points) to 12 s (bands at 42 k-points) on 16 vCPUs (AMD EPYC), summing to 33 s.", "r²SCAN+SOC single point with band energies (8 atoms, 64 k-points, bands at 154 k-points): 2.6 min on 4 vCPUs (Intel Xeon).", "BoltzTraP2, band interpolation and Boltzmann transport, 3 runs (8 atoms, 8 bands): from 21 s (183 irreducible k-points) to 27 s (263 irreducible k-points) on 4 vCPUs (Intel Xeon), summing to 69 s.", "BoltzTraP2, band interpolation and search for valleys (8 atoms, 8 bands, 115 irreducible k-points): 2 s on 4 vCPUs (Intel Xeon).", "Together these used 24 vCPU-minutes."]}}